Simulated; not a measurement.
{"formula": "PbS", "space_group": "Fm-3m", "property": "a dopant's or impurity's charge states, levels and formation energy", "of": {"defect": "interstitial C"}, "series": ["Guests between the atoms in PbS (Fm-3m)", "C between the atoms in different crystals"], "results": {"r²SCAN+rVV10": {"method": {"name": "r²SCAN+rVV10 supercell at one k-point, searched from several starting structures in PBEsol, corrected for its size, and set against HSE06's band edges, with the energies of the states that are stable or nearly so from a larger supercell of 128 atoms at four k-points", "program": "VASP 6.6.1 for the supercells and the alignment of the band edges, and our DFT code for the host's permittivities, gap in HSE06 and competing phases, with our own scripts for the search, the relaxations and the size correction", "known_error": "As it's run here, against 10 measured levels of interstitials (all in Si or Ge), this method was 0.08 eV off on average, or 7% of the gap (18% at worst), where guessing mid-gap is 27% off. Any that it didn't find in the gap (2) count as at its edge. That passed our mark. For impurities of all sorts it missed our pass mark in Ge, since it lacked over a fifth of the levels and it often mistook the change from one guest to another: 29 levels were 24% of the gap off on average, and mostly too high. The tests of the method as it's run here weren't blind: the calculation, and our rules for which values count, were refined after results on those cases had been seen, though nothing was fitted to them. Formation energies were checked only for 8 interstitial 3d metals in Si, and were 0.43 eV (16%) from measured ones on average, and mostly too low.", "formation_energies": "They are VASP's, all raised by 0.02 eV, which is our DFT code's difference from it on single points at a charge of 0, each with its own elements. That is because VASP's PAW files here are lighter."}, "values": {"host_band_gap_in_HSE06_eV": 0.8, "stable_charges": [4, 1, 0, -1], "further_charges_may_be_stable": true, "transition_levels": [{"charges": "+4/+1", "above_valence_band_eV": 0.2, "below_conduction_band_eV": 0.6}, {"charges": "+1/0", "above_valence_band_eV": 0.25, "below_conduction_band_eV": 0.55}, {"charges": "0/-1", "above_valence_band_eV": 0.68, "below_conduction_band_eV": 0.13}], "formation_energy_with_fermi_level_at_valence_band_top_eV": {"+4": 3.57, "+3": 3.8, "+2": 3.97, "+1": 4.17, "0": 4.42, "-1": 5.09}, "formation_energy_with_fermi_level_in_mid_gap_eV": 4.42, "growth_for_these_energies": {"favours_the_defect": "most", "chemical_potentials_from_elements_at_0_K_eV": {"C": 0.0}, "in_equilibrium_with": ["elemental C"]}, "unpaired_electrons": {"+4": 0, "+1": 1, "0": null, "-1": 1}}, "bader_charges": {"method": "Bader's partition of r²SCAN+rVV10's density in our DFT code, on VASP's structures and spins, in units of e. They are usually much smaller than formal charges.", "by_the_cell's_charge": {"+4": {"guest": -0.53, "nearest_neighbours": [{"element": "S", "count": 3, "mean_charge": -0.27, "in_the_perfect_crystal": -1.06}]}, "+1": {"guest": -0.79, "nearest_neighbours": [{"element": "S", "count": 1, "mean_charge": -0.14, "in_the_perfect_crystal": -1.06}]}, "0": {"guest": -0.83, "nearest_neighbours": [{"element": "S", "count": 1, "mean_charge": -0.31, "in_the_perfect_crystal": -1.06}]}, "−1": {"guest": -0.94, "nearest_neighbours": [{"element": "S", "count": 1, "mean_charge": -0.43, "in_the_perfect_crystal": -1.06}]}}}, "second_code": {"method": "Our DFT code repeated the stable states in r²SCAN+rVV10 as single points on VASP's structures and spins, with its own PAW files and its own energies of the elements. It then searched each for a lower electronic state, with the spin free and the atoms held. The structures, the band edges, any change in a larger supercell and any hydrogen-like estimate are taken from the first calculation, so those aren't checked.", "levels_above_valence_band": {"(+4/+1)": {"VASP_eV": 0.2, "dft_eV": 0.19, "difference_as_percent_of_the_gap": -0.9}, "(+1/0)": {"VASP_eV": 0.25, "dft_eV": 0.25, "difference_as_percent_of_the_gap": -0.2}, "(0/−1)": {"VASP_eV": 0.68, "dft_eV": 0.65, "difference_as_percent_of_the_gap": -3.1}}, "formation_energy_from_the_elements_in_mid_gap": {"VASP_eV": 4.4, "dft_eV": 4.42, "difference_as_percent": 0.5}, "search_by_charge": {"+4": "It found no state more than 0.05 eV lower.", "+1": "It found no state more than 0.05 eV lower.", "0": "It found no state more than 0.05 eV lower.", "−1": "It found no state more than 0.05 eV lower."}}}, "HSE06": {"method": {"name": "HSE06 supercell at one k-point, with the atoms relaxed from where r²SCAN+rVV10 left them after a search in PBEsol, and corrected for its size, with r²SCAN+rVV10's changes of energy in a larger supercell of 128 atoms at four k-points", "program": "Our DFT code, after the semilocal runs in VASP 6.6.1, with our own scripts for the search, the relaxations and the size correction", "known_error": "As it's run here, against 9 measured levels of interstitials (all in Si or Ge), this method was 0.13 eV off on average, or 12% of the gap (28% at worst), where guessing mid-gap is 26% off. Any that it didn't find in the gap (2) count as at its edge. That missed our pass mark, since it lacked over a fifth of the levels. It gave no value for 1 more. For impurities of all sorts it missed our pass mark in Ge, since it lacked over a fifth of the levels and it often mistook the change from one guest to another: 30 levels were 24% of the gap off on average, and mostly too high. The tests of the method as it's run here weren't blind: the calculation, and our rules for which values count, were refined after results on those cases had been seen, though nothing was fitted to them."}, "values": {"host_band_gap_eV": 0.8, "stable_charges": [4, 3, 0, -1, -2], "transition_levels": [{"charges": "+4/+3", "above_valence_band_eV": 0.29, "below_conduction_band_eV": 0.52}, {"charges": "+3/0", "above_valence_band_eV": 0.33, "below_conduction_band_eV": 0.48}, {"charges": "0/-1", "above_valence_band_eV": 0.62, "below_conduction_band_eV": 0.18}, {"charges": "-1/-2", "above_valence_band_eV": 0.64, "below_conduction_band_eV": 0.17}]}}, "DD-RSH-CAM": {"method": {"name": "DD-RSH-CAM supercell at one k-point, with the atoms relaxed from where r²SCAN+rVV10 left them after a search in PBEsol, and corrected for its size, with r²SCAN+rVV10's changes of energy in a larger supercell of 128 atoms at four k-points", "program": "Our DFT code, after the semilocal runs in VASP 6.6.1, with our own scripts for the search, the relaxations and the size correction", "known_error": "As it's run here, against 9 measured levels of interstitials (all in Si or Ge), this method was 0.23 eV off on average, or 20% of the gap (54% at worst), and mostly too high, where guessing mid-gap is 26% off. Any that it didn't find in the gap (2) count as at its edge. That missed our pass mark, since it lacked over a fifth of the levels. It gave no value for 1 more. For impurities of all sorts it missed our pass mark in Ge, since it lacked over a fifth of the levels and it often mistook the change from one guest to another: 30 levels were 23% of the gap off on average, and mostly too high. The tests of the method as it's run here weren't blind: the calculation, and our rules for which values count, were refined after results on those cases had been seen, though nothing was fitted to them."}, "values": {"host_band_gap_eV": 0.59, "stable_charges": [4, 3, 0, -1, -2], "further_charges_may_be_stable": true, "transition_levels": [{"charges": "+4/+3", "above_valence_band_eV": 0.15, "below_conduction_band_eV": 0.44}, {"charges": "+3/0", "above_valence_band_eV": 0.2, "below_conduction_band_eV": 0.39}, {"charges": "0/-1", "above_valence_band_eV": 0.53, "below_conduction_band_eV": 0.06}, {"charges": "-1/-2", "above_valence_band_eV": 0.53, "below_conduction_band_eV": 0.06}]}}}, "formation_energy_from_the_elements_in_mid_gap": {"about": "The guest comes from its element at 0 K, and any atom that it replaces returns to its own, so no compound limits their chemical potentials. The Fermi level is in the middle of HSE06's gap, and each method has its own lowest charge there. The elements have r²SCAN's structures and magnetic orders in each method, but for weak moments and moves worth under 0.05 eV, and any change that r²SCAN found in a larger supercell is added in each. Unless it's noted otherwise, the r²SCAN and rev-vdW-DF2 values are VASP's, shifted by our DFT code's difference from it on single points in r²SCAN. The HSE06 value comes from the same code and supercells as its levels, with no dispersion forces. The rev-vdW-DF2 value comes from single points in VASP on r²SCAN's structures and spins, at each charge within 0.5 eV of the lowest in r²SCAN. HSE06's and rev-vdW-DF2's formation energies haven't been checked against measurements.", "r²SCAN+rVV10": {"program": "VASP, shifted towards our DFT code", "charge": 0, "energy_eV": 4.42}, "HSE06": {"program": "our DFT code", "charge": 0, "energy_eV": 4.67, "by_charge_with_fermi_level_at_valence_band_top_eV": {"+4": 3.41, "+3": 3.69, "0": 4.67, "−1": 5.3, "−2": 5.94}}, "rev-vdW-DF2": {"program": "VASP, shifted towards our DFT code", "charge": 0, "energy_eV": 4.36}, "agreement": {"on_the_sign": "they agree", "spread_eV": 0.31, "spread_as_percent_of_the_mean_size": 7}}, "explaining_quantities": {"about": "These are for the first supercell, and the charges that came out stable, except those whose energy is only an estimate. Each functional relaxes from the last one's structure, and stops once it's predicted to gain under 8 meV more (16 in r²SCAN, after its first step), so distances may be a few hundredths of an Å off its own minimum, or still the last one's. One k-point can split bonds that should be equal, by as much as 6% for a soft centre in a narrow gap, and so a splitting of that size doesn't show a real distortion. A guest's move off its site may be false too. Orbitals are Kohn–Sham ones at the supercell's one k-point, which misses the band edges, and count from that functional's own valence-band top with no correction for the cell's charge, so they aren't transition levels. The nearest atoms needn't all be bonded.", "host_band_edges_on_r²SCAN+rVV10's_structure_with_the_mean_potentials_aligned": {"r²SCAN+rVV10": {"valence_band_top_eV": 0.0, "conduction_band_bottom_eV": 0.6}, "HSE06": {"valence_band_top_eV": -0.15, "conduction_band_bottom_eV": 0.66}}, "host_static_permittivity_in_r²SCAN_principal_values": [217.1, 217.1, 217.1], "r²SCAN+rVV10": {"moments_and_shares": "within VASP's atomic spheres", "by_charge": {"+4": {"nearest_atoms_Å": {"S": [1.73, 1.73, 1.73], "Pb": [2.73]}, "largest_move_of_a_host_atom_Å": 0.93, "the_cell's_moment_μB": 0, "highest_filled_orbital": {"eV": -0.49, "percent_on_the_guest": 0}, "lowest_empty_orbital": {"eV": 0.41, "percent_on_the_guest": 28}}, "+1": {"no_atom_moved_in_this_functional": true, "nearest_atoms_Å": {"S": [1.64], "Pb": [2.5, 2.55, 2.56]}, "largest_move_of_a_host_atom_Å": 0.72, "the_cell's_moment_μB": 1, "moment_on_the_guest_μB": 0.25, "highest_filled_orbital": {"eV": -0.08, "percent_on_the_guest": 20}, "lowest_empty_orbital": {"eV": 0.34, "percent_on_the_guest": 20}}, "0": {"is_settled": false, "no_atom_moved_in_this_functional": true, "nearest_atoms_Å": {"S": [1.67], "Pb": [2.49, 2.49, 2.49]}, "largest_move_of_a_host_atom_Å": 0.74, "the_cell's_moment_μB": 2, "moment_on_the_guest_μB": 0.44, "highest_filled_orbital": {"eV": 0.13, "percent_on_the_guest": 17}, "lowest_empty_orbital": {"eV": 0.65, "percent_on_the_guest": 18}}, "-1": {"nearest_atoms_Å": {"S": [1.7], "Pb": [2.38, 2.4, 2.43]}, "largest_move_of_a_host_atom_Å": 0.76, "the_cell's_moment_μB": 1, "moment_on_the_guest_μB": 0.2, "highest_filled_orbital": {"eV": 0.25, "percent_on_the_guest": 21}, "lowest_empty_orbital": {"eV": 0.65, "percent_on_the_guest": 18}}}}, "HSE06": {"moments_and_shares": "Hirshfeld's and Voronoi's, in our DFT code", "by_charge": {"+4": {"nearest_atoms_Å": {"S": [1.71, 1.72, 1.72], "Pb": [2.75]}, "largest_move_of_a_host_atom_Å": 0.94, "the_cell's_moment_μB": 0, "highest_filled_orbital": {"eV": -0.52, "percent_on_the_guest": 0}, "lowest_empty_orbital": {"eV": 0.82, "percent_on_the_guest": 19}}, "+3": {"nearest_atoms_Å": {"S": [1.77, 1.77, 1.77], "Pb": [2.48]}, "largest_move_of_a_host_atom_Å": 1.08, "the_cell's_moment_μB": 1, "moment_on_the_guest_μB": 0.23, "highest_filled_orbital": {"eV": -0.09, "percent_on_the_guest": 15}, "lowest_empty_orbital": {"eV": 0.71, "percent_on_the_guest": 12}}, "0": {"nearest_atoms_Å": {"S": [1.67], "Pb": [2.48, 2.49, 2.49]}, "largest_move_of_a_host_atom_Å": 0.72, "the_cell's_moment_μB": 2, "moment_on_the_guest_μB": 0.65, "highest_filled_orbital": {"eV": 0.02, "percent_on_the_guest": 18}, "lowest_empty_orbital": {"eV": 0.89, "percent_on_the_guest": 20}}, "-1": {"nearest_atoms_Å": {"S": [1.7], "Pb": [2.38, 2.38, 2.41]}, "largest_move_of_a_host_atom_Å": 0.74, "the_cell's_moment_μB": 1, "moment_on_the_guest_μB": 0.29, "highest_filled_orbital": {"eV": 0.21, "percent_on_the_guest": 23}, "lowest_empty_orbital": {"eV": 0.93, "percent_on_the_guest": 19}}, "-2": {"nearest_atoms_Å": {"S": [1.74], "Pb": [2.31, 2.33, 2.33]}, "largest_move_of_a_host_atom_Å": 0.79, "the_cell's_moment_μB": 0, "highest_filled_orbital": {"eV": 0.29, "percent_on_the_guest": 21}, "lowest_empty_orbital": {"eV": 1.21, "percent_on_the_guest": 2}}}}, "DD-RSH-CAM": {"moments_and_shares": "Hirshfeld's and Voronoi's, in our DFT code", "by_charge": {"+4": {"nearest_atoms_Å": {"S": [1.72, 1.72, 1.72], "Pb": [2.74]}, "largest_move_of_a_host_atom_Å": 0.94, "the_cell's_moment_μB": 0, "highest_filled_orbital": {"eV": -0.58, "percent_on_the_guest": 0}, "lowest_empty_orbital": {"eV": 0.66, "percent_on_the_guest": 14}}, "+3": {"nearest_atoms_Å": {"S": [1.76, 1.76, 1.77], "Pb": [2.48]}, "largest_move_of_a_host_atom_Å": 1.1, "the_cell's_moment_μB": 1, "moment_on_the_guest_μB": 0.21, "highest_filled_orbital": {"eV": -0.16, "percent_on_the_guest": 13}, "lowest_empty_orbital": {"eV": 0.56, "percent_on_the_guest": 10}}, "0": {"nearest_atoms_Å": {"S": [1.67], "Pb": [2.48, 2.49, 2.49]}, "largest_move_of_a_host_atom_Å": 0.72, "the_cell's_moment_μB": 2, "moment_on_the_guest_μB": 0.64, "highest_filled_orbital": {"eV": -0.04, "percent_on_the_guest": 17}, "lowest_empty_orbital": {"eV": 0.75, "percent_on_the_guest": 17}}, "-1": {"nearest_atoms_Å": {"S": [1.7], "Pb": [2.39, 2.39, 2.43]}, "largest_move_of_a_host_atom_Å": 0.74, "the_cell's_moment_μB": 1, "moment_on_the_guest_μB": 0.29, "highest_filled_orbital": {"eV": 0.13, "percent_on_the_guest": 22}, "lowest_empty_orbital": {"eV": 0.8, "percent_on_the_guest": 17}}, "-2": {"nearest_atoms_Å": {"S": [1.74], "Pb": [2.33, 2.35, 2.36]}, "largest_move_of_a_host_atom_Å": 0.78, "the_cell's_moment_μB": 0, "highest_filled_orbital": {"eV": 0.21, "percent_on_the_guest": 20}, "lowest_empty_orbital": {"eV": 1.03, "percent_on_the_guest": 2}}}}}, "structure": {"host": {"relaxed_in": "r²SCAN+rVV10", "relaxed_by": "our DFT code", "cell": {"a": 5.942}, "sites": [["Pb", "4a", 0, 0, 0], ["S", "4b", 0.5, 0.5, 0.5]], "starting_structure": "a measured one from the Crystallography Open Database"}, "defect_in_r²SCAN+rVV10": {"supercell_vectors_Å": [[8.913, 0.0, -8.913], [0.0, 8.913, -8.913], [8.913, 8.913, 0.0]], "the_16_nearest_atoms_from_the_guest_by_charge_Å": {"+4": [["S", 0.75, -1.36, 0.76], ["S", 0.71, 0.7, -1.41], ["S", -1.41, 0.71, 0.72], ["Pb", 1.56, 1.62, 1.55], ["Pb", 1.08, -2.15, -2.13], ["Pb", -2.13, -2.15, 1.08], ["Pb", -2.17, 1.09, -2.17], ["S", -1.98, -1.96, -1.98], ["S", 1.05, 1.06, 4.21], ["S", 4.22, 1.05, 1.04], ["S", 1.06, 4.31, 1.06], ["Pb", -1.93, 4.07, 1.02], ["Pb", -1.95, 1.04, 4.06], ["Pb", 4.06, 1.04, -1.95], ["Pb", 1.02, 4.08, -1.94], ["Pb", 4.09, -1.93, 1.04]], "+1": [["S", -0.87, 1.02, 0.95], ["Pb", -0.48, -2.41, 0.45], ["Pb", -0.49, 0.46, -2.46], ["Pb", 2.47, 0.46, 0.47], ["S", -0.46, -2.47, -2.46], ["S", 2.52, 0.54, -2.42], ["S", 2.53, -2.44, 0.56], ["Pb", -3.72, 0.57, 0.48], ["Pb", -0.47, 0.57, 3.78], ["Pb", -0.5, 3.85, 0.47], ["S", -3.37, -2.33, 0.53], ["S", -0.45, -2.33, 3.45], ["S", -0.46, 3.48, -2.33], ["S", -3.42, 0.55, -2.4], ["Pb", 2.49, -2.46, -2.5], ["S", 2.42, 3.52, 0.56]], "0, not settled": [["S", -0.95, 0.97, 0.98], ["Pb", -0.47, 0.44, -2.4], ["Pb", -0.48, -2.39, 0.49], ["Pb", 2.41, 0.44, 0.48], ["S", 2.47, 0.49, -2.46], ["S", 2.45, -2.51, 0.52], ["S", -0.53, -2.52, -2.45], ["Pb", -3.76, 0.52, 0.52], ["Pb", -0.52, 3.77, 0.51], ["Pb", -0.51, 0.52, 3.77], ["S", -0.53, 3.47, -2.37], ["S", 2.37, 3.47, 0.53], ["S", 2.39, 0.51, 3.49], ["S", -3.5, 0.51, -2.39], ["S", -0.54, -2.4, 3.51], ["Pb", 2.47, -2.49, -2.46]], "-1": [["S", -0.88, 1.02, 1.04], ["Pb", -0.46, -2.28, 0.47], ["Pb", -0.43, 0.43, -2.32], ["Pb", 2.34, 0.44, 0.48], ["S", -0.39, -2.5, -2.46], ["S", 2.61, 0.51, -2.43], ["S", 2.61, -2.46, 0.57], ["Pb", -3.62, 0.58, 0.57], ["Pb", -0.5, 3.76, 0.52], ["Pb", -0.49, 0.56, 3.77], ["S", -3.38, 0.56, -2.33], ["S", -3.39, -2.36, 0.61], ["S", -0.42, 3.52, -2.31], ["Pb", 2.53, -2.46, -2.45], ["S", -0.46, -2.37, 3.55], ["S", 2.45, 3.57, 0.59]]}}}, "notes": {"on all the methods": ["Charges from +4 to −2 were calculated, in a supercell of 54 atoms whose images lie 12.6 Å apart. There, at one mean-value k-point, away from Γ, VASP relaxed 229 defect structures with PBEsol, and then, with r²SCAN+rVV10, the best at each charge that the defect held. A relaxation stops, often at its first step in the second functional, once it is predicted to gain under 4 meV more in the first or 8 meV in the second (16 after its first step), and that gain is counted. One that runs out of steps may have up to 50 meV left. The size correction (after Kumagai and Oba) uses a static permittivity of over 200. Of the structures in PBEsol, 168 began from random places, at charges of +4, +3, +2, +1, 0, −1 and −2, and 40 of these came to no usable end. An earlier best structure at each such charge was also relaxed further in PBEsol, towards a tolerance of 0.2 meV. Where PBEsol left other forms near the best there, the lowest few were relaxed in r²SCAN+rVV10 too. Last, twelve in PBEsol began from the best structure of a nearby charge. That stage found no clearly lower state that is counted. Since the first supercell's size can decide between close structures, seven more of them, at charges of +2, +1 and −1, were relaxed in r²SCAN+rVV10 in a larger one too. For the charge +2 such a structure lies 0.14 eV (18% of HSE06's gap) below the earlier choice there, and 0.02 eV above it in the first supercell. It takes that one's place in both cells. A structure that was replaced didn't go on to the hybrids, in which it could be the lower.", "Only its likeliest places and some random ones were calculated, so a lower one may have been missed.", "A guest that takes a host atom's site, and leaves that atom between the others, can count as this defect too, but the search often misses such forms. The values aren't compared with those of the two as separate defects, which may cost less.", "Only the nearest neighbours are listed, so longer bonds may be left out.", "Every value leaves out spin–orbit coupling, which in r²SCAN+rVV10 narrows the host's gap by 0.48 eV (82%).", "The host was relaxed with its symmetry kept. On a coarser k-mesh that both codes took, VASP's gap with the supercell's PAW files differs from our DFT code's in HSE06 by +0.011 eV (+1.4%), and in DD-RSH-CAM by +0.051 eV (+8.7%). The conduction-band bottom is set by our DFT code's gap, so depths below it from VASP's cells would change by as much against VASP's own.", "DD-RSH-CAM's share of exact exchange comes from the electronic permittivity in r²SCAN, and wasn't made self-consistent. Fitted to the screening in the random-phase approximation on r²SCAN's bands, its inverse range is 1.22 Å⁻¹.", "Spin–orbit coupling closes the host's gap in r²SCAN, or nearly does, and may invert its bands, so that gap's change may understate how far the edges move.", "The search can still miss a lower structure. In 91 settled defects of a random sample, twelve further random starting structures at each charge that they held lowered the least energy at some Fermi level by over 0.1 eV in 11, in r²SCAN's first supercell. The median of those falls was 0.4 eV (17% of the gap), and the largest 1.9 eV. Counting unstable charges too, 27 of 424 states fell by over 0.1 eV. This record's search had one more round than was tested there, and how often that still misses a structure wasn't measured.", "To scale any error here, 0.1 eV is 12% of this crystal's gap in HSE06. The tests and other runs of ours that the methods' notes cite mostly used earlier builds of the programs."], "on r²SCAN+rVV10": ["Aligned by the mean electrostatic potential, HSE06's valence-band top lies 0.15 eV below r²SCAN+rVV10's, and its conduction-band bottom 0.06 eV above r²SCAN+rVV10's, whose gap is 0.60 eV with the supercell's settings. Unless it is said below, a deep level stays put while those edges move, so its depth changes by that edge's shift.", "With r²SCAN+rVV10, VASP also relaxed the states that are stable or nearly so in a larger supercell, of 128 atoms whose images lie 16.8 Å apart, and corrected them likewise. That changed their energies by +0.27 eV at +4, +0.28 eV at +3, +0.22 eV at +2, +0.24 eV at +1, +0.11 eV at 0 and +0.19 eV at −1. In that cell they and the perfect crystal were last relaxed with four k-points in place of one, which by itself changed their energies by up to 0.05 eV. The results include those changes, while the structures and the relaxation that follows a capture are the first cell's. Any other charge takes the change of the nearest one that was repeated, or of that one's earlier structure where the larger cell chose another. Counting from the valence-band top, and with the structures that the larger cell chose, the first cell alone gave (+4/+1) at 0.21 eV; (+1/0) at 0.38 eV; (0/−1) at 0.60 eV. A still larger cell might move (+1/0) and the formation energy by up to as much again, either way.", "The level (+4/+1) takes more than one electron at once, but there the charge +3 lies 0.03 eV higher and +2 lies 0.00 eV higher, so near that a negative U isn't shown.", "At a charge of +1, with one unpaired electron and 43% of the atoms' spin on one C, it has 1 S at 1.64 Å, and one S atom has moved 0.7 Å away from it. At a charge of +4, it has 3 S at 1.73 Å, and one Pb atom has moved 0.9 Å away from it. At a charge of 0, with two unpaired electrons and 37% of the atoms' spin on one C, it has 1 S at 1.67 Å, and one S atom has moved 0.7 Å away from it. At a charge of −1, with one unpaired electron and 33% of the atoms' spin on one C, it has 1 S at 1.70 Å, and one S atom has moved 0.8 Å away from it.", "At a charge of +1 the defect can capture an electron from the conduction-band bottom, which frees 0.55 eV. The atoms then move, by 3.5 amu^½ Å in mass-weighted distance, and give 0.18 eV to phonons, so the emission peaks at 0.37 eV. Of that relaxation, 0.08 eV is the correction for the cell's size, mostly for the ions' polarisation beyond it. The motion and its forces are only those within the cell. By the forces that set off that motion, the phonons' mean energy is 37 meV. That makes the band 0.19 eV wide at half its height in the cold, and 0.25 eV at 300 K. The two states' parabolas cross 0.19 eV up, which is the classical barrier to capture without light. Any error in HSE06's gap passes into these energies. Stiff modes rule the phonons' mean energy, and far softer ones the atoms' motion, so that Huang–Rhys factor can't be trusted. In our tests of an earlier version of this method in GaN, emission peaks were 0.15 to 0.9 eV too low, or 4 to 26% of its gap.", "The spin isn't settled, since in the first supercell, with no unpaired electrons the charge of 0 lies only about 0.15 eV higher than with two. That near the valence-band top, and at so high a charge, (+4/+1) may not lie in the gap at all, given the error of the correction for the cell's size.", "These further numbers aren't settled. A state at a charge of −2 isn't counted, since a carrier is too loosely held for this method to be trusted on its energy. If it is counted, then by r²SCAN+rVV10's own states, at +4, +3, +2, +1, 0, −1 and −2, (−1/−2) lies 0.02 eV below the conduction-band bottom. A carrier in a wide orbital is counted from its band edge there, and moves with it from r²SCAN to HSE06. The energy of so spread an electron depends on the cell. At its one k-point, the perfect crystal's lowest empty level lies 0.33 eV above the conduction-band bottom.", "The chemical potentials rest on energies at 0 K in r²SCAN+rVV10, by our DFT code, of the elements, the host and any competing phases, each relaxed within its symmetry and searched for lower magnetic states in small cells. Those phases were picked from lists of known and predicted crystals by earlier calculations and learned potentials' estimates, so one may have been missed. Unmeasured cells that seem to be only the host with a little of the guest weren't counted."], "on HSE06": ["Our DFT code then relaxed the perfect cell and eight of the defect's structures in HSE06, on the same lattice but without dispersion forces. The perfect cell's atoms hardly moved. The valence-band top is the perfect cell's highest level, moved by HSE06's step from its k-point to the true top, and the gap of 0.8 eV is HSE06's by our DFT code.", "At each structure's end our DFT code searched for a lower electronic state, with the net spin free. The atoms were held in that search, so it can miss a state that is lower only once they have moved. For the states that count it found none more than 0.03 eV lower.", "With r²SCAN+rVV10, VASP also relaxed the states that are stable or nearly so in a larger supercell, of 128 atoms whose images lie 16.8 Å apart, and corrected them likewise. That changed their energies by +0.27 eV at +4, +0.28 eV at +3, +0.22 eV at +2, +0.24 eV at +1, +0.11 eV at 0 and +0.19 eV at −1. In that cell they and the perfect crystal were last relaxed with four k-points in place of one, which by itself changed their energies by up to 0.05 eV. HSE06 wasn't run in that cell, and its energies at those charges are given the same changes. A still larger cell might move a level by up to as much again, either way. Any other charge takes the change of the nearest one that was repeated, or of that one's earlier structure where the larger cell chose another.", "As the Fermi level rises through the gap, the defect's charge goes from +4 to +3, then 0, then −1, then −2. (+4/+3) lies 0.29 eV above the valence-band top and 0.52 eV below the conduction-band bottom. (+3/0) lies 0.33 eV above the valence-band top and 0.48 eV below the conduction-band bottom. It takes more than one electron at once (negative U), and there the charge +2 lies 0.31 eV higher and +1 lies 0.11 eV higher. (0/−1) lies 0.62 eV above the valence-band top and 0.18 eV below the conduction-band bottom. (−1/−2) lies 0.64 eV above the valence-band top and 0.17 eV below the conduction-band bottom.", "Counting from the valence-band top, the study from r²SCAN+rVV10's energies, in the same gap, has (+4/+1) at 0.20 eV; (+1/0) at 0.25 eV; (0/−1) at 0.67 eV.", "At a charge of +3, with one unpaired electron and 59% of the atoms' spin on one C and three S, it has 3 S at 1.77 Å, and one Pb atom has moved 1.1 Å away from it. At a charge of +4, it has 3 S at 1.72 Å, and one Pb atom has moved 0.9 Å away from it. At a charge of 0, with two unpaired electrons and 49% of the atoms' spin on one C and one S, it has 1 S at 1.67 Å, and one S atom has moved 0.7 Å away from it. At a charge of −1, with one unpaired electron and 44% of the atoms' spin on one C and one S, it has 1 S at 1.70 Å, and one S atom has moved 0.7 Å away from it. At a charge of −2, it has 1 S at 1.74 Å, and one S atom has moved 0.8 Å away from it.", "The defect's own relaxation in HSE06 gained 0.06 eV at +4, 0.04 eV at +3, 0.04 eV at +2, 0.02 eV at +1, 0.01 eV at 0, 0.02 eV at −1 and 0.03 eV at −2.", "At a charge of +4 the defect can capture an electron from the conduction-band bottom, which frees 0.52 eV. The atoms then move, by 5.0 amu^½ Å in mass-weighted distance, and give 0.46 eV to phonons, so the emission peaks at 0.06 eV. Of that relaxation, 0.14 eV is the correction for the cell's size, mostly for the ions' polarisation beyond it. The motion and its forces are only those within the cell. By the forces that set off that motion, the phonons' mean energy is 32 meV, and so the Huang–Rhys factor is 14. That makes the band 0.28 eV wide at half its height in the cold, and 0.38 eV at 300 K. The two states' parabolas cross 0.00 eV up, which is the classical barrier to capture without light. Any error in HSE06's gap passes into these energies. Stiff modes rule the phonons' mean energy, so the Huang–Rhys factor is a lower bound. By these energies so much of what the capture frees goes to phonons that it would hardly give light, so its peak and width are only for information. This hybrid's light, as it's calculated here, wasn't checked against measurement.", "That near the valence-band top, and at so high a charge, (+4/+3) may not lie in the gap at all, given the error of the correction for the cell's size. That near the conduction-band bottom, and at so high a charge, (−1/−2) may not lie in the gap at all, given the error of the correction for the cell's size.", "The charge −1 is stable by only 0.01 eV, which is within this method's error, so it may not be stable at all.", "The search can miss holes that are trapped on separate anions, and the hybrid was given a further start for them only where its notes say so, on one choice of atoms. So a state with several holes may lie lower than any here, by some tenths of an eV or more, which would move or add levels on the valence band's side."], "on DD-RSH-CAM": ["Our DFT code then relaxed the perfect cell and eight of the defect's structures in DD-RSH-CAM, on the same lattice but without dispersion forces. The perfect cell's atoms hardly moved. The valence-band top is the perfect cell's highest level, moved by DD-RSH-CAM's step from its k-point to the true top, and the gap of 0.6 eV is DD-RSH-CAM's by our DFT code. DD-RSH-CAM's share of exact exchange falls from 100% at short range to 7% at long range, which is the inverse of the crystal's electronic permittivity, and is half way between at 0.4 Å.", "At each structure's end our DFT code searched for a lower electronic state, with the net spin free. The atoms were held in that search, so it can miss a state that is lower only once they have moved. For the states that count it found none more than 0.03 eV lower.", "With r²SCAN+rVV10, VASP also relaxed the states that are stable or nearly so in a larger supercell, of 128 atoms whose images lie 16.8 Å apart, and corrected them likewise. That changed their energies by +0.27 eV at +4, +0.28 eV at +3, +0.22 eV at +2, +0.24 eV at +1, +0.11 eV at 0 and +0.19 eV at −1. In that cell they and the perfect crystal were last relaxed with four k-points in place of one, which by itself changed their energies by up to 0.05 eV. DD-RSH-CAM wasn't run in that cell, and its energies at those charges are given the same changes. A still larger cell might move a level by up to as much again, either way. Any other charge takes the change of the nearest one that was repeated, or of that one's earlier structure where the larger cell chose another.", "As the Fermi level rises through the gap, the defect's charge goes from +4 to +3, then 0, then −1, then −2. (+4/+3) lies 0.15 eV above the valence-band top and 0.44 eV below the conduction-band bottom. (+3/0) lies 0.20 eV above the valence-band top and 0.39 eV below the conduction-band bottom. It takes more than one electron at once (negative U), and there the charge +2 lies 0.18 eV higher and +1 lies 0.06 eV higher. (0/−1) lies 0.53 eV above the valence-band top and 0.06 eV below the conduction-band bottom. (−1/−2) lies 0.53 eV above the valence-band top and 0.06 eV below the conduction-band bottom.", "Counting from the valence-band top, the study from r²SCAN+rVV10's energies, in HSE06's gap of 0.8 eV, has (+4/+1) at 0.20 eV; (+1/0) at 0.25 eV; (0/−1) at 0.67 eV. That puts (+4/+1) 0.60 eV, (+1/0) 0.55 eV and (0/−1) 0.13 eV below HSE06's conduction-band bottom.", "At a charge of +3, with one unpaired electron and 56% of the atoms' spin on one C and three S, it has 3 S at 1.76 Å, and one Pb atom has moved 1.1 Å away from it. At a charge of +4, it has 3 S at 1.72 Å, and one Pb atom has moved 0.9 Å away from it. At a charge of 0, with two unpaired electrons and 47% of the atoms' spin on one C and one S, it has 1 S at 1.67 Å, and one S atom has moved 0.7 Å away from it. At a charge of −1, with one unpaired electron and 43% of the atoms' spin on one C and one S, it has 1 S at 1.70 Å, and one S atom has moved 0.7 Å away from it. At a charge of −2, it has 1 S at 1.74 Å, and one S atom has moved 0.8 Å away from it.", "The defect's own relaxation in DD-RSH-CAM gained 0.04 eV at +4, 0.03 eV at +3, 0.02 eV at +2, 0.01 eV at +1, 0.01 eV at 0, 0.02 eV at −1 and 0.03 eV at −2.", "The following capture's numbers are only for information, and aren't settled, since one of its two states isn't counted as stable. At a charge of +2 the defect can capture a hole from the valence-band top, which frees 0.38 eV. Its luminescence isn't settled, since with the atoms held the charge of +3 didn't stay on the defect, so these numbers are only for information. The atoms then rearrange, by 20.1 amu^½ Å in mass-weighted distance, and give 0.84 eV to phonons, which is more than that, so it gives off no light. An atom moves by 1.5 Å or more, even to the nearest copy of the final structure. By the forces that set off that motion, the phonons' mean energy is 3 meV, and so the Huang–Rhys factor is 279. The two states' parabolas cross 0.06 eV up, which is the classical barrier to capture without light. Any error in DD-RSH-CAM's gap passes into these energies. This capture is at the level (+3/+2), 0.38 eV above the valence-band top and 0.21 eV below the conduction-band bottom. That isn't among the levels above, since the state at a charge of +2 misses being stable by 0.18 eV where it comes nearest. In that state, it has 1 S at 1.59 Å.", "That near the valence-band top, and at so high a charge, (+4/+3) and (+3/0) may not lie in the gap at all, given the error of the correction for the cell's size. That near the conduction-band bottom, and at so high a charge, (−1/−2) may not lie in the gap at all, given the error of the correction for the cell's size.", "The charge −1 is stable by only 0.01 eV, which is within this method's error, so it may not be stable at all.", "The search can miss holes that are trapped on separate anions, and the hybrid was given a further start for them only where its notes say so, on one choice of atoms. So a state with several holes may lie lower than any here, by some tenths of an eV or more, which would move or add levels on the valence band's side."]}, "run_times": ["HSE06 single point, with a search for lower states, in our DFT code, 2 runs (54 to 55 atoms): 231 to 409 s each on 8 vCPUs (AMD EPYC, Intel Xeon).", "HSE06 relaxation, with a search for lower states, in our DFT code, 9 runs (54 to 55 atoms): 129 to 4,272 s each on 8 vCPUs (AMD EPYC, Intel Xeon).", "HSE06 band edges of the host in our DFT code (2 atoms): 14 s on 16 vCPUs (Intel Xeon).", "DD-RSH-CAM single point, with a search for lower states, in our DFT code, 2 runs (54 to 55 atoms): 337 to 807 s each on 8 vCPUs (Intel Xeon).", "DD-RSH-CAM relaxation, with a search for lower states, in our DFT code, 9 runs (54 to 55 atoms): 264 to 2,388 s each on 8 vCPUs (AMD EPYC, Intel Xeon).", "DD-RSH-CAM band edges of the host in our DFT code (2 atoms): 18 s on 16 vCPUs (Intel Xeon).", "HSE06 single point of a reference in our DFT code (4 atoms): 16 s on 8 vCPUs (AMD EPYC).", "r²SCAN+rVV10 single point, with a search for lower states, in our DFT code, 5 runs (54 to 55 atoms): 59 to 369 s each on 8 vCPUs (AMD EPYC, Intel Xeon).", "r²SCAN+rVV10 single point of a reference in our DFT code (4 atoms): 4 s on 8 vCPUs (AMD EPYC)."]}